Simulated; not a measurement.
{"formula": "Tl3SbS3", "space_group": "R3m", "property": "phonon spectrum", "method": {"name": "harmonic phonons by finite displacements in r²SCAN+rVV10", "program": "The DFT code for the forces and phonopy 4.13 for the dynamical matrices, with our own scripts for the force constants, their interpolation and the sums", "known_error": "In our tests of r²SCAN on insulators without moments, the highest optical frequency at Γ, without any longitudinal shift, was typically 1.3% from the measured one (91 crystals) and the entropy at 298 K 1.2% (62), with nine in ten within about 6 and 4%, but one soft polar mode was 30% too low. Those tests had phonopy's usual interpolation, and not this one, which hasn't been tested against measurement. It's least sure for the softest sound waves, which it can make too stiff or too soft, and so for the displacements, above all in layers, chains or molecules."}, "notes": ["The force constants are from frozen waves at 4 distinct wavevectors, on a superlattice that is at least 12 Å across.", "The LO–TO splitting is from Born charges and ε∞ found by perturbation theory with r²SCAN.", "The optical frequencies at Γ are without the shift of the longitudinal modes.", "The sums over the modes are given whether or not the crystal survives to each temperature, and leave out anharmonicity and thermal expansion.", "An instability between the calculated wavevectors could be missed, as could a weak one to a uniform strain.", "The Debye temperature is that of a Debye spectrum with the same mean frequency, and can lie far from the usual one, which rests on the sound waves.", "Wavevectors q are in the reciprocal axes of the conventional cell. After ≡ comes the shortest equivalent one.", "The vibrations are calculated without spin–orbit coupling, which can shift them with such heavy atoms.", "The remaining notes are on the crystal's structure and ground state.", "The gap in r²SCAN+rVV10 is typically 20 to 30% too narrow, by our tests.", "With spin–orbit coupling a gap in r²SCAN+rVV10 is usually too narrow, so it needn't be nearer the real one than the gap without."], "structure": {"cell": {"a": 9.525, "c": 7.39}, "sites": [["Tl", "9b", 0.128, 0.872, 0], ["Sb", "3a", 0, 0, 0.5694], ["S", "9b", 0.13, 0.87, 0.411]], "relaxed_in": "r²SCAN+rVV10", "starting_structure": "a calculated one from the Materials Project"}, "values": {"has_imaginary_modes": false, "highest_frequency_cm-1": 343, "optical_frequencies_at_gamma_cm-1": [34, 34, 39, 47, 47, 53, 70, 70, 86, 121, 121, 122, 168, 168, 177, 289, 289, 322], "highest_longitudinal_frequency_at_gamma_cm-1": 332, "frequencies_at_zone_boundary_cm-1": {"q = (0, 0, 3/2) ≡ (0, 1, 1/2)": [18, 18, 18, 38, 38, 46, 49, 49, 63, 83, 83, 102, 130, 130, 137, 173, 184, 184, 295, 295, 343], "q = (0, 1/2, 1) ≡ (1/2, 1/2, 0)": [21, 28, 34, 39, 41, 41, 44, 47, 63, 76, 79, 100, 118, 129, 142, 171, 181, 191, 291, 304, 334], "q = (1/2, 0, 1/2)": [24, 25, 29, 31, 41, 41, 45, 48, 56, 70, 75, 95, 116, 135, 138, 174, 176, 196, 291, 293, 334]}, "dispersion_cm-1": {"(ζ, 0, 0)": {"ζ = 0": [0, 0, 0, 34, 34, 39, 47, 49, 53, 70, 78, 86, 121, 122, 123, 168, 177, 206, 289, 314, 322], "ζ = 3/8*": [17, 20, 31, 35, 37, 41, 43, 48, 53, 73, 77, 92, 121, 126, 132, 172, 174, 201, 290, 306, 330], "ζ = 3/4*": [25, 27, 32, 38, 38, 40, 49, 51, 62, 77, 77, 99, 122, 124, 138, 174, 182, 190, 293, 301, 334], "ζ = 9/8*": [26, 28, 30, 38, 38, 41, 50, 51, 66, 77, 78, 100, 122, 124, 138, 175, 185, 187, 295, 299, 335], "ζ = 3/2": [21, 28, 34, 39, 41, 41, 44, 47, 63, 76, 79, 100, 118, 129, 142, 171, 181, 191, 291, 304, 334]}, "(ζ, ζ, 0)": {"ζ = 0": [0, 0, 0, 34, 34, 39, 47, 49, 53, 70, 78, 86, 121, 122, 123, 168, 177, 206, 289, 314, 322], "ζ = 1/6*": [14, 16, 26, 35, 35, 41, 45, 48, 52, 72, 78, 90, 121, 124, 129, 170, 175, 203, 290, 308, 328], "ζ = 1/4*": [18, 22, 33, 35, 38, 43, 44, 48, 52, 73, 78, 94, 122, 125, 134, 172, 174, 200, 290, 305, 331], "ζ = 1/3*": [20, 27, 34, 36, 38, 44, 45, 49, 54, 74, 78, 97, 121, 127, 138, 172, 177, 196, 290, 304, 333], "ζ = 1/2": [21, 28, 34, 39, 41, 41, 44, 47, 63, 76, 79, 100, 118, 129, 142, 171, 181, 191, 291, 304, 334]}, "(0, 0, ζ)": {"ζ = 0": [0, 0, 0, 34, 34, 39, 47, 47, 56, 70, 70, 100, 121, 121, 122, 168, 168, 204, 289, 289, 332], "ζ = 3/8*": [19, 19, 32, 32, 34, 38, 48, 48, 60, 69, 69, 96, 122, 122, 131, 173, 173, 200, 291, 291, 331], "ζ = 3/4*": [24, 24, 33, 39, 39, 43, 50, 50, 66, 73, 73, 95, 122, 122, 138, 182, 182, 185, 296, 296, 331], "ζ = 9/8*": [24, 27, 27, 37, 37, 42, 51, 51, 66, 80, 80, 101, 125, 125, 137, 173, 186, 186, 297, 297, 338], "ζ = 3/2": [18, 18, 18, 38, 38, 46, 49, 49, 63, 83, 83, 102, 130, 130, 137, 173, 184, 184, 295, 295, 343]}}, "density_of_states": {"bin_width_cm-1": 20, "percent_of_modes": [3, 21, 18, 10, 5, 2, 12, 0, 8, 6, 0, 0, 0, 0, 8, 2, 5, 0]}, "mean_frequency_cm-1": 117, "mean_frequency_by_element_cm-1": {"Tl": 45, "Sb": 122, "S": 186}, "debye_temperature_of_the_mean_frequency_K": 224, "widest_gap_cm-1": 83, "branch_groups": [{"branches": 12, "range_cm-1": [0, 102], "kinetic_energy_percent": {"Tl": 73, "Sb": 18}}, {"branches": 3, "range_cm-1": [116, 142], "kinetic_energy_percent": {"S": 90}}, {"branches": 3, "range_cm-1": [168, 206], "kinetic_energy_percent": {"S": 91}}, {"branches": 2, "range_cm-1": [289, 314], "kinetic_energy_percent": {"S": 80, "Sb": 20}}, {"branches": 1, "range_cm-1": [322, 343], "kinetic_energy_percent": {"S": 87, "Sb": 13}}], "zero_point_energy_meV_per_atom": 21.7, "vibrational_free_energy_meV_per_atom": {"50 K": 19, "100 K": 9, "200 K": -24, "298 K": -69, "600 K": -249, "1000 K": -548}, "vibrational_entropy_J_per_K_mol_atoms": {"50 K": 12.6, "100 K": 24.1, "200 K": 38.8, "298 K": 48.2, "600 K": 65.2, "1000 K": 77.9}, "isochoric_heat_capacity_J_per_K_mol_atoms": {"50 K": 13.7, "100 K": 19.2, "200 K": 22.9, "298 K": 23.9, "600 K": 24.7, "1000 K": 24.8}, "isochoric_specific_heat_at_298_K_J_per_g_K": 0.202, "mean_on_site_force_constant_N_per_m": {"Tl": 32, "Sb": 166, "S": 79}, "rms_displacement_along_one_axis_at_298_K_Å": {"Tl": 0.177, "Sb": 0.127, "S": 0.156}, "rms_displacement_along_one_axis_at_0_K_Å": {"Tl": 0.047, "Sb": 0.043, "S": 0.063}, "rms_displacement_by_axis_at_298_K_Å": {"Tl": {"c": 0.204, "perpendicular to c": 0.161}, "Sb": {"c": 0.117, "perpendicular to c": 0.131}, "S": {"c": 0.185, "perpendicular to c": 0.138}}}, "measured": ["The measured highest infrared-active phonon that isn't an LO mode is 326 cm⁻¹, at liquid-nitrogen temperature, by infrared spectroscopy, on a powder in CsI pellets (Soptrajanov et al., Neues Jahrbuch für Mineralogie, Abhandlungen, 1993).", "A measured frequency includes anharmonicity, which a harmonic one leaves out, and a mode that the measurement doesn't see can lie higher."], "ground_state": {"method": "r²SCAN+rVV10", "program": "dft", "energy_above_hull_meV_per_atom": 0, "magnetic_order": "none"}, "notes_on_the_results": {"notes": ["For the interpolation, each force constant, apart from the dipoles' part, which is summed by Ewald's method, is shared among its pair's periodic images, with weights that fall as the seventh power of their distance, and the shares are then adjusted to meet Born and Huang's conditions of rotational invariance and zero stress. That leaves the modes at the superlattice's own wavevectors as they were calculated.", "The zone's boundary is listed only where a wave doubles the cell. The softest mode there has 91% of its kinetic energy on Tl, and moves the atoms mostly along c. Tl moves furthest.", "The dispersion's lines are in the reciprocal axes of the conventional cell, and run from Γ up to the wave that doubles the primitive cell. A point with * is interpolated, which is least sure for the lowest branches, and can make a real mode imaginary, or an imaginary one real. At ζ = 0 the longitudinal modes have their shift for that direction."]}, "run_times": {"this_property": ["r²SCAN+rVV10 single point (7 atoms, 160 k-points): 13 s on 4 vCPUs (AMD EPYC).", "r²SCAN+rVV10 single point, 39 runs: from 7 s (7 atoms, 160 k-points) to 15 s (14 atoms, 80 k-points) on 16 vCPUs (AMD EPYC), summing to 7.7 min.", "r²SCAN DFPT permittivity and Born charges with their ground state (7 atoms, 100 k-points, further k-points of its own for the field's response): 13 s on 16 vCPUs (AMD EPYC).", "phonopy, phonon spectrum and thermal properties from given force constants (7 atoms): 2 s on 4 vCPUs (AMD EPYC).", "phonopy, phonon spectrum and thermal properties from given force constants (7 atoms): 4 s on 1 vCPU (Intel Xeon).", "phonopy, phonon density of states from given force constants (7 atoms): 1 s on 1 vCPU (Intel Xeon).", "phonopy, phonon dispersion from given force constants (7 atoms): 1 s on 1 vCPU (Intel Xeon).", "Together these used 2.1 vCPU-hours."]}}